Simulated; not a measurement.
{"step": "Si–H → H in one of that atom's back bonds", "site": "a dangling bond on Si, backed by two C and one N", "place": "0.6 Å into the 4H-SiC from interface 1, 4H-SiC(11-20) under nitrided SiO₂", "stack": "nitrided SiO₂ on 4H-SiC(11-20)", "series": ["the step X–H → H in one of that atom's back bonds (X is the site's own atom), at the dangling bonds in a stack of nitrided SiO₂ on 4H-SiC(11-20)"], "model": "The clean cell has 251 atoms and is 10.7 × 10.1 Å in the plane. It repeats 15 Å of 4H-SiC and 12 Å of amorphous SiO₂, with no vacuum. In the plane the 4H-SiC has r²SCAN's lattice constant (a = 3.078 Å). The film is one small, fully bonded network of about 2.3 g/cm³, which stands in for the glass. Each face has seven Si–O and one C–Si bonds to the film, with six threefold N atoms in place of C. The cell is one of 48 networks that were annealed by switching bonds under a model of springs, with four H atoms on chosen sorts of site. The learned potential PET-MAD relaxed the lowest, and r²SCAN chose among eight for a low energy, a clean gap, a small field in the channel and a usual density. The cell was aged until 47 anneals and pushes with PET-MAD proposed nothing that r²SCAN put 0.01 eV lower. r²SCAN then relaxed its atoms and its period. A real interface has many local structures, and this is only one.", "method": "Plane-wave PAW DFT in our DFT code, with waves that fade out about a cutoff of 510 eV and end at 561, the one k-point (¼, ¼, ¼) and 0.01 eV of Gaussian smearing. A model of springs sketched routes for this step, with its possible partners and the sides from which they meet. A learned potential followed those, and proposed 2 routes. The meta-GGA r²SCAN took a single point at each one's top, and relaxed the ends of each, with all atoms free in a fixed lattice. It ran a climbing-image nudged elastic band of five inner images on 2 of them, and the one with about the lowest top is given, with a preference for the named bonds and for low ends. The screened hybrid HSE06 then relaxed that route's ends and band again. The values in the double range-separated hybrid HISS are single points on HSE06's structures. The values in the GGA RPBE are single points on r²SCAN's structures. The periodic images of each stage's fitted dipole are removed by this study's own model of layered dielectrics. Every functional's start, top and end were solved with a search for lower electronic states. This is one step at one site of one model, and another mechanism can be lower. The energies have no vibrations, tunnelling or temperature.", "known_errors": "Against 10 measured activation energies of H₂'s reaction with dangling bonds and of the H's loss, with zero-point terms, HSE06 was 0.35 eV off on average (16% of their size). That missed our marks, but beat predicting no change between like cases. The others' mean misses were: HISS 0.36 eV (17%), r²SCAN 0.39 eV (18%). At the Si and Ge of a channel, its barriers counted from H₂ in the gas were on average 0.33 eV too low (21%), and its energies to free an H atom 0.48 eV too high (18%). Some of the measured barriers count from H₂ dissolved in the oxide, which could move that first error by 0.1 eV (6%) either way. Those are all in Si, SiGe, SiC or SiO₂, and no other material's, passivant's or step's energy was checked. In 162 cases drawn at random, a wider search from another seed found a top over 0.1 eV lower in r²SCAN for 11, by up to 1.05 eV (65% of its barrier). In 124 cases, VASP's r²SCAN barrier on the same structures differed by 0.01 eV on average (0.9%).", "notes": ["In HSE06 and r²SCAN H252 ends on C144 alone, and not midway in a bond."], "conventions": "The reaction energy is the end's less the start's. Each is this route's own local minimum, with the reactants or the products side by side, and their lowest form can lie well under it. Atoms keep their numbers in the clean stack, but for added ones and the site's own H, which follow those, and z runs across the layers. Each near atom is given in one periodic image, so a bond may cross the cell's edge. An IAO charge is an atom's charge in our DFT code's intrinsic atomic orbitals.", "bonds_in_HSE06": {"broken": ["C144–Si157", "Si157–H252"], "formed": ["C144–H252"]}, "barrier_eV": {"HSE06": 3.25, "HISS": 3.49, "r²SCAN": 3.16, "RPBE": 3.04}, "reverse_barrier_eV": {"HSE06": 0.6, "HISS": 0.69, "r²SCAN": 0.52, "RPBE": 0.51}, "reaction_energy_eV": {"HSE06": 2.66, "HISS": 2.8, "r²SCAN": 2.64, "RPBE": 2.53}, "agreement_of_the_functionals": {"spread_of_the_barrier": "0.45 eV, or 14% of HSE06's barrier", "all_give_the_reaction_energy_one_sign": true}, "paths": {"HSE06": {"distance_along_it_angstrom": [0.0, 0.62, 1.16, 1.72, 2.09, 2.47, 2.8], "uncorrected_energy_eV": [0.0, 0.34, 1.77, 3.25, 2.87, 2.69, 2.66], "lengths_angstrom": {"C144–Si157": [1.89, 1.88, 2.09, 2.41, 2.61, 2.87, 2.99], "C144–H252": [2.79, 2.43, 1.96, 1.48, 1.17, 1.11, 1.09], "Si157–H252": [1.48, 1.46, 1.43, 1.53, 1.74, 1.86, 1.93]}}, "r²SCAN": {"distance_along_it_angstrom": [0.0, 0.4, 0.86, 1.33, 1.75, 2.26, 2.72], "uncorrected_energy_eV": [0.0, 0.12, 0.75, 2.36, 3.16, 2.71, 2.64], "lengths_angstrom": {"C144–Si157": [1.9, 1.88, 1.94, 2.24, 2.46, 2.76, 2.97], "C144–H252": [2.8, 2.6, 2.24, 1.87, 1.5, 1.14, 1.1], "Si157–H252": [1.48, 1.47, 1.45, 1.44, 1.53, 1.8, 1.9]}}}, "hydrogen's_vibrations_in_r²SCAN": {"moving_atoms_with_all_others_held": ["H252"], "harmonic_modes_per_cm": {"start": [770, 797, 2202], "top": ["1034i", 900, 1963], "end": [589, 807, 2854]}, "zero_point_energy_to_add_eV": {"barrier": {"H": -0.056, "D": -0.04}, "reverse_barrier": {"H": -0.086, "D": -0.061}, "reaction_energy": {"H": 0.03, "D": 0.021}}}, "rates": {"about": "Estimates as (kT/h) exp(−barrier/kT), with any zero-point term above, and with no entropy or tunnelling. They are for atoms that already lie as at that end, so the supply of a reactant isn't in them. A barrier under 0.15 eV has none, nor has a path with no top between its ends, or an end that is held or that lies over a dip. The isotope ratio is from the harmonic partition functions of the modes above. An error of 0.1 eV is a factor of 18 at 125 °C, and of 6 at 400 °C.", "forward at 125 °C": {"log10_per_second": {"HSE06": -27.5, "HISS": -30.5, "r²SCAN": -26.4, "RPBE": -24.9}, "spread_in_decades": 5.6, "rate_over_that_with_D_for_every_moving_H": 1.8}, "forward at 400 °C": {"log10_per_second": {"HSE06": -10.8, "HISS": -12.6, "r²SCAN": -10.1, "RPBE": -9.2}, "spread_in_decades": 3.4, "rate_over_that_with_D_for_every_moving_H": 1.6}, "reverse at 125 °C": {"log10_per_second": {"HSE06": 6.4, "HISS": 5.3, "r²SCAN": 7.4, "RPBE": 7.6}, "spread_in_decades": 2.3, "rate_over_that_with_D_for_every_moving_H": 2.4}, "reverse at 400 °C": {"log10_per_second": {"HSE06": 9.3, "HISS": 8.6, "r²SCAN": 9.9, "RPBE": 10.0}, "spread_in_decades": 1.4, "rate_over_that_with_D_for_every_moving_H": 1.9}}, "electrons_in_HSE06": {"gap of 4H-SiC, eV": 3.13, "start": {"iao_charges": {"H252": -0.12, "Si157": 1.03, "C144": -1.07}}, "top": {"iao_charges": {"H252": 0.09, "Si157": 0.68, "C144": -0.98}, "localised orbitals over the valence edge of 4H-SiC": [{"eV": 0.66, "spin": "both", "filling": 1.0, "largest_shares": {"Si157": 0.3, "C144": 0.19, "H252": 0.13, "N148": 0.07}}]}, "end": {"iao_charges": {"H252": 0.14, "Si157": 0.59, "C144": -0.96}, "localised orbitals over the valence edge of 4H-SiC": [{"eV": 0.23, "spin": "both", "filling": 1.0, "largest_shares": {"Si157": 0.5, "C158": 0.14, "N148": 0.08}}, {"eV": 3.43, "spin": "both", "filling": 0.0, "largest_shares": {"Si157": 0.35, "H252": 0.1}}]}}, "ends_in_HSE06": {"start": [{"atom": "H252", "bonds_angstrom": {"Si157": 1.477}}, {"atom": "Si157", "bonds_angstrom": {"H252": 1.477, "N148": 1.767, "C144": 1.893, "C158": 1.903}, "bond_angles_degrees": [102.6, 107.9, 109.2, 110.2, 111.3, 115.5]}, {"atom": "C144", "bonds_angstrom": {"Si137": 1.883, "Si157": 1.893, "Si143": 1.906, "Si125": 1.916}, "bond_angles_degrees": [107.2, 107.2, 107.7, 109.6, 111.6, 113.2]}], "end": [{"atom": "H252", "bonds_angstrom": {"C144": 1.09}}, {"atom": "Si157", "bonds_angstrom": {"N148": 1.777, "C158": 2.001}, "bond_angles_degrees": [110.6]}, {"atom": "C144", "bonds_angstrom": {"H252": 1.09, "Si137": 1.861, "Si143": 1.878, "Si125": 1.891}, "bond_angles_degrees": [99.4, 107.9, 110.3, 111.0, 111.3, 116.2]}]}, "near_atoms_in_HSE06_angstrom": {"start": {"H252": [0.45, 0.22, 1.32], "C144": [0.05, 0.07, -1.43], "Si157": [1.03, 0.72, 0.06], "Si143": [0.11, -1.83, -1.46], "Si137": [-1.72, 0.72, -1.5], "N148": [2.6, -0.05, -0.16], "N160": [1.05, -2.55, -0.13], "N156": [-2.75, 0.09, -0.22], "O198": [-1.63, -2.01, 1.11], "C158": [1.03, 2.62, 0.07], "Si147": [2.63, -1.8, 0.09], "Si125": [0.95, 0.69, -3.01], "C142": [-1.67, -2.44, -1.52], "Si151": [-0.72, 3.33, -0.01], "C138": [-1.7, 2.61, -1.46], "O228": [-1.57, -0.64, 3.3], "Si129": [3.58, 0.67, -1.47], "C124": [-2.59, 0.1, -3.05], "C128": [0.97, -2.44, -3.03], "Si139": [1.88, 3.23, -1.52], "C116": [2.73, 0.08, -3.03], "C126": [0.96, 2.59, -3.03], "Si174": [2.02, 3.46, 1.43], "C112": [0.07, 0.08, -4.56], "O194": [1.58, 3.03, 2.93]}, "top, those over 0.1 Å from the start": {"H252": [0.0, 0.0, 0.0], "Si157": [1.23, 0.81, 0.44]}, "end, those over 0.1 Å from the start": {"H252": [0.33, 0.4, -0.64], "C144": [-0.05, 0.0, -1.58], "Si157": [1.45, 0.83, 0.87], "C158": [1.11, 2.66, 0.14], "Si174": [2.06, 3.59, 1.46], "O194": [1.62, 3.17, 2.96]}}, "other_routes_in_r²SCAN": ["Its top lies 0.08 eV over the given one's."], "run_times": ["r²SCAN relaxation in our DFT code (251 atoms): 35 s on 16 vCPUs (AMD EPYC).", "r²SCAN single point with a search for lower states in our DFT code, 4 runs (251 atoms): 76 to 213 s each on 16 vCPUs (AMD EPYC, Intel Xeon).", "sketches of the reaction's routes from a model of springs: 4 s on 2 vCPUs (AMD EPYC).", "searches for saddles and their ends with a learned potential, and not DFT (251 atoms): 8 s on one shared H100.", "r²SCAN single point in our DFT code, 2 runs (251 atoms): 40 to 48 s each on 16 vCPUs (Intel Xeon 6975P-C).", "r²SCAN relaxation of a reaction's end in our DFT code, 4 runs (251 atoms): 43 to 255 s each on 16 vCPUs (AMD EPYC, Intel Xeon).", "r²SCAN elastic band in our DFT code, 2 runs (251 atoms): 503 to 705 s each on 16 vCPUs (Intel Xeon).", "HSE06 relaxation in our DFT code (251 atoms): 246 s on 16 vCPUs (AMD EPYC).", "HSE06 single point with a search for lower states in our DFT code (251 atoms): 25 s on one H200.", "HSE06 relaxation of a reaction's end in our DFT code, 2 runs (251 atoms): 10 to 15 s each on one H100.", "HSE06 elastic band in our DFT code (251 atoms): 66 s on one H100.", "HSE06 single point with a search for lower states in our DFT code, 2 runs (251 atoms): 937 to 1,675 s each on 16 vCPUs (AMD EPYC, Intel Xeon).", "HSE06 single point with a search for lower states in our DFT code (251 atoms): 32 s on one H100.", "HISS single point with a search for lower states in our DFT code, 2 runs (251 atoms): 50 to 53 s each on one H100.", "HISS single point with a search for lower states in our DFT code (251 atoms): 45 s on one H200.", "HISS single point with a search for lower states in our DFT code (251 atoms): 1,309 s on 16 vCPUs (Intel Xeon).", "RPBE single point with a search for lower states in our DFT code, 4 runs (251 atoms): 62 to 126 s each on 16 vCPUs (AMD EPYC, Intel Xeon).", "r²SCAN displacements of hydrogen in our DFT code, 3 runs (251 atoms): 101 to 340 s each on 16 vCPUs (AMD EPYC)."]}